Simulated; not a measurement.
{"formula": "K2PmYO4", "space_group": "P2/m", "property": "relaxed structure and formation energy", "method": {"name": "r²SCAN", "program": "our DFT code", "known_error": "On compounds of trivalent lanthanides with 4f in the core in our tests, it missed measured volumes by 1.5% and five formation enthalpies by 0.1 eV per atom on average. Its competing phases and elements may have used any of our builds. Put on one zero, their energies agreed within 0.13 meV per atom in nine of ten, but about one magnetic run in fifty ended in another state."}, "notes": ["A learned potential took the relaxation's first steps, and DFT finished it. No distortion of lower symmetry was looked for, except any that an order of spins or orbitals brings, so the crystal may be unstable against one.", "The hull is built from a list of measured and predicted phases of these elements, in the same method. Most of those were relaxed by a learned potential and then loosely by DFT, which in a few left the potential's cell as it was.", "The density takes Pm's mass number as 145.", "A label such as K1 counts that element's sites, in the structure's order.", "Our list of phases has no other structure of this formula, so none was compared.", "Pm is calculated as trivalent, with its 4f electrons held in the core, so their moment and levels are left out. Its PAW file is pslibrary's, regenerated with an added f projector that was set by agreement with VASP.", "Holding 4f in the core leaves false steps in formation energy from one lanthanide to the next. In our tests against measurement, and relative to La₂O₃, the sesquioxides in plain r²SCAN are bound too weakly by 0.4 eV for each Pr, 0.25 for Nd and 0.1 for Sm, and too strongly by up to 0.1 for Tb to Er and 0.2 for Tm. Gd's and Lu's, with 4f in the valence, are 0.15 and 0.2 too weak on that scale. The steps are smaller in alloys. The energy above the hull mostly cancels these steps. A frozen 4f shell overstates the lanthanides' contraction. In our r²SCAN tests against measured cells, insulators' volumes were typically 2% too large with Pr or Nd and 1 to 2% too small with Dy to Tm, against 0.5% too large with Y, La or Lu.", "Promethium has no stable isotope, so this crystal is radioactive.", "The gap in r²SCAN is usually too narrow, but the 4f levels that are left out, above all Pr's and Tb's, can really lie inside a wide gap, and make the real one narrower still."], "values": {"formation_energy_eV_per_atom": -2.938, "energy_above_hull_meV_per_atom": 7, "band_gap_eV": 4.27, "gap_is_direct": false, "least_direct_gap_eV": 4.3, "density_g_per_cm3": 4.67, "volume_Å3_per_atom": 16.71, "magnetic_order_without_4f_moments": "none", "dimensions_of_bonding": 3, "is_polar": false, "nearest_neighbours_Å": {"Y–O": 2.31, "Pm–O": 2.37, "K–O": 2.78}, "neighbours": {"K1": "6 O (4 at 2.83 and 2 at 2.84 Å) [KO₆ octahedron, angles 77 to 103°]", "K2": "6 O at 2.78 Å [KO₆ octahedron, angles 77 to 103°]", "Pm": "6 O (4 at 2.37 and 2 at 2.38 Å) [PmO₆ octahedron, angles 81 to 99°]", "Y": "6 O (2 at 2.31 and 4 at 2.33 Å) [YO₆ octahedron, angles 82 to 98°]", "O1": "1 Y at 2.31 Å, 2 Pm at 2.37 Å and 3 K (2 at 2.78 and 1 at 2.84 Å)", "O2": "2 Y at 2.33 Å, 1 Pm at 2.38 Å and 3 K (1 at 2.78 and 2 at 2.83 Å)"}, "shortest_distances_of_other_pairs_Å": {"K–K": 3.52, "Pm–Pm": 3.52, "Y–Y": 3.52, "Pm–Y": 3.52, "K–Pm": 3.71, "K–Y": 3.71}, "lowest_mixture_of_other_formulas": [{"formula": "KPmO2", "space_group": "R-3m", "share_of_atoms": 0.5, "formation_energy_eV_per_atom": -2.874, "structure_is_by_analogy": true}, {"formula": "KYO2", "space_group": "R-3m", "share_of_atoms": 0.5, "formation_energy_eV_per_atom": -3.015, "structure_is_from": "the Materials Project"}], "energy_above_that_mixture_meV_per_atom": 7}, "structure": {"cell": {"a": 6.106, "b": 3.523, "c": 6.54, "beta": 108.12}, "sites": [["K", "1a", 0, 0, 0], ["K", "1e", 0.5, 0.5, 0], ["Pm", "1f", 0, 0.5, 0.5], ["Y", "1g", 0.5, 0, 0.5], ["O", "2m", 0.238, 0, 0.6901], ["O", "2n", 0.2779, 0.5, 0.3121]], "relaxed_in": "r²SCAN", "before_relaxation": {"source": "a calculated one from the Alexandria database", "space_group": "P2/m", "cell": {"a": 6.149, "b": 3.552, "c": 6.608, "beta": 108.03}, "sites": [["K", "1a", 0, 0, 0], ["K", "1e", 0.5, 0.5, 0], ["Pm", "1f", 0, 0.5, 0.5], ["Y", "1g", 0.5, 0, 0.5], ["O", "2m", 0.2361, 0, 0.6887], ["O", "2n", 0.2769, 0.5, 0.3128]]}}, "notes_on_the_results": {"notes": ["Through its 6 O, Pm shares edges with 2 Pm and 4 Y. Through its 6 O, Y shares edges with 4 Pm and 2 Y. That count leaves out K.", "The formation energy is relative to bcc K, double hcp Pm, hcp Y (ferromagnetic in r²SCAN, unlike the real metal; the moments lower that metal by about 40 meV per Y atom) and O₂ molecules.", "No moments survive from a start with parallel spins.", "The band gap is indirect, from Γ to the zone-boundary point k = (0.5, 0.5, −0.5). The least direct gap lies at Γ. Here k is in the reciprocal axes of the conventional cell."]}, "run_times": {"relaxation_and_ground_state": ["The learned potential PET-OMat, first guess at the structure, which DFT may not use (8 atoms): 9 s on 4 vCPUs (AMD EPYC).", "Our DFT code, r²SCAN single point, 2 runs (8 atoms): 16 s (72 k-points, spin-polarised) and 20 s (300 k-points) on 4 vCPUs (Intel Xeon).", "Our DFT code, r²SCAN relaxation (8 atoms, 72 k-points, 5 steps): 11 s on 4 vCPUs (Intel Xeon).", "Our DFT code, r²SCAN single point with band energies, 2 runs (8 atoms, 72 k-points): 11 s (bands at 10 k-points) and 16 s (bands at 137 k-points) on 4 vCPUs (Intel Xeon).", "Together these used 5.5 vCPU-minutes."]}}